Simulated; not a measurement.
{"formula": "KTlZnCl4", "space_group": "P2_1/m", "property": "Bader charges", "method": {"name": "r²SCAN+rVV10, with Bader's analysis of the density", "program": "our DFT code", "known_error": "In our tests on over 100 crystals, our DFT code's and VASP's mean charges of an element differed by 0.01 e in the median, and by about 0.3 e at most, in perchlorates, where our DFT code's match a calculation with all the electrons."}, "notes": ["A Bader charge is not an oxidation state: in a salt it's usually smaller, and in an alloy it also counts how the atoms share the space.", "Our own script averages the atoms' charges, and gives any maximum of the density on a bond between two like atoms of a non-metal or metalloid to those atoms.", "The values leave out spin–orbit coupling.", "The remaining notes are on the crystal's structure and ground state.", "Without spin–orbit coupling, the gap in r²SCAN+rVV10 of a halide of Tl or Pb is typically about 10% too narrow.", "With spin–orbit coupling a gap in r²SCAN+rVV10 is usually too narrow, so it needn't be nearer the real one than the gap without."], "values": {"mean_charges_e": {"K": 0.87, "Tl": 0.79, "Zn": 1.14, "Cl": -0.7}, "mean_basin_volumes_Å3": {"K": 20.9, "Tl": 31.5, "Zn": 12.0, "Cl": 32.1}}, "structure": {"cell": {"a": 6.621, "b": 6.919, "c": 8.961, "beta": 110.05}, "sites": [["K", "2e", 0.1983, 0.25, 0.0359], ["Tl", "2e", 0.2991, 0.25, 0.5835], ["Zn", "2e", 0.7981, 0.25, 0.2168], ["Cl", "2e", 0.575, 0.25, 0.3556], ["Cl", "2e", 0.6277, 0.25, 0.9495], ["Cl", "4f", -0.0237, 0.494, 0.7239]], "relaxed_in": "r²SCAN+rVV10", "starting_structure": "a calculated one from the Alexandria database"}, "ground_state": {"method": "r²SCAN+rVV10", "program": "our DFT code", "energy_above_hull_meV_per_atom": 4, "magnetic_order": "none"}, "run_times": {"this_property": ["Our DFT code, r²SCAN+rVV10 single point with Bader charges (14 atoms, 96 k-points): 18 s on 16 vCPUs (Intel Xeon)."]}}